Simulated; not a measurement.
{"formula": "CaMg14FeO16", "space_group": "P4/mmm", "property": "magnetic ordering temperature, exchange couplings and magnons", "method": {"name": "r²SCAN linear response, with a classical Monte Carlo", "program": "The DFT code and UppASD 6.0.2", "known_error": "On insulators it came within a fifth of the measured ordering temperature for 10 of 16 in our first test, but within a quarter for only 3 of 11 in a second, where it gave 0.5 to 5 times the measured one."}, "notes": ["The spins are turned slightly, with all the electrons free to relax, and the energy is mapped on E = −Σ J e·e over pairs of unit vectors, so a positive J favours parallel spins.", "The response is on a k-mesh of 32 points, with 652 empty bands and a smearing of 0.05 eV.", "The response leaves out the U with which the crystal was relaxed.", "The Curie–Weiss temperature is much rougher than an ordering temperature, and can have the wrong sign where couplings compete.", "A coupling's neighbours are the number of such pairs that an atom of its first site has, on average.", "With the same couplings, quantum spins S would have mean-field and Curie–Weiss temperatures (S + 1)/S times as large as these classical ones.", "For Cr, Mn, Fe and Ni, r²SCAN's couplings are about 1.1 to 1.7 times too strong (judging by Alaei et al., arXiv:2504.15764). Classical spins order too low, which partly hides that in the temperature.", "The remaining notes are on the crystal's structure and ground state.", "In our tests on oxides, the gap in r²SCAN with a U missed measured ones by 0.5 eV on average, and was about as often too wide as too narrow.", "r²SCAN+U can choose the wrong magnetic order, or give one to a crystal that really has none."], "caution": "Some of these results are doubtful; see the notes after them.", "structure": {"cell": {"a": 8.524, "c": 4.263}, "sites": [["Ca", "1a", 0, 0, 0], ["Mg", "2f", 0, 0.5, 0], ["Mg", "4j", 0.2535, 0.2535, 0], ["Mg", "4m", 0.2556, 0, 0.5], ["Mg", "4o", 0.248, 0.5, 0.5], ["Fe", "1c", 0.5, 0.5, 0], ["O", "1b", 0, 0, 0.5], ["O", "1d", 0.5, 0.5, 0.5], ["O", "2e", 0, 0.5, 0.5], ["O", "4k", 0.2507, 0.2507, 0.5], ["O", "4l", 0.2632, 0, 0], ["O", "4n", 0.2464, 0.5, 0]], "relaxed_in": "r²SCAN+U (U = 2.5 eV on Fe)", "starting_structure": "a calculated one from the Materials Project"}, "values": {"neel_temperature_K": null, "mean_field_temperature_K": 200, "curie_weiss_temperature_K": -191, "model_keeps_the_order": true, "magnon_bandwidth_meV": 27, "fastest_magnon_speed_km_per_s": 17, "mean_spins_with_what_they_induce_μB": {"Fe": 3.94}, "chief_couplings": [{"pair": "Fe–Fe", "distance_Å": 4.26, "neighbours": 2, "spins": "opposed", "J_meV": -25.2}, {"pair": "Fe–Fe", "distance_Å": 8.52, "neighbours": 2, "spins": "parallel", "J_meV": 0.6}, {"pair": "Fe–Fe", "distance_Å": 8.52, "neighbours": 4, "spins": "half opposed", "J_meV": 0.0}]}, "ground_state": {"method": "r²SCAN+U", "program": "dft", "energy_above_hull_meV_per_atom": 43, "magnetic_order": "antiferromagnetic"}, "notes_on_the_results": {"notes": ["In this calculation it is an insulator.", "All of one atom's couplings add up to: Fe +51.6 meV. In such a sum each counts as positive where it favours this order. The model fades them out between 7 and 14 Å, and each sum is of the faded ones, though the chief couplings are given whole. In the model, parallel spins lie 50 meV per spin above this order, with the structure held.", "This order isn't quite stable in the model, but cooling it in UppASD finds nothing that is lower by a thousandth of its energy.", "In a classical Monte Carlo (UppASD) it orders at 5.9 K, against 200 K in mean field. Its couplings of over a twentieth of the strongest join the spins only into chains. The Monte Carlo's figure then rests on what little holds the order together, and on the shape of the sample that was simulated, so it isn't given as a value. Whether and where the real crystal orders would also depend on quantum fluctuations and on the anisotropy, which is left out.", "The magnons are from linear spin-wave theory without anisotropy. The long waves' speed in the slowest direction couldn't be settled.", "The remaining notes are on the crystal's structure and ground state.", "The lowest calculated mixture of competing phases rests on the fitted energy of Fe, with which that metal's compounds are usually off by 0.1 eV for each of its atoms, and seldom by over 0.3. Alloys and other metal-rich compounds of Fe are left out in r²SCAN+U, and one of them might lower the mixture."]}, "run_times": {"this_property": ["r²SCAN single point (64 atoms, 32 k-points, spin-polarised, light settings): 1.8 min on 16 vCPUs (AMD EPYC).", "r²SCAN single point with exchange couplings (64 atoms, 32 k-points, spin-polarised): 15 min on 32 vCPUs (AMD EPYC).", "UppASD, classical Heisenberg Monte Carlo temperature scan with the model's ground state and spin waves (2 spins and 38 couplings per cell, supercells of some thousands of spins): 27 s on 16 vCPUs (AMD EPYC).", "Together these used 8.8 vCPU-hours."]}}